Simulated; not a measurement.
{"formula": "LaMnInS3", "space_group": "P2_1/m", "property": "altermagnetism and spin splitting", "method": {"name": "r²SCAN+rVV10", "program": "dft", "known_error": "Its classing of a given order agreed with a second analysis for all 137 antiferromagnets in our tests, so it is as sure as the calculated order and structure."}, "notes": ["These values belong to the calculated collinear order, which may well not be the real one, and another order would have others.", "In the calculated order, spins are opposed in all of the Mn–Mn pairs at 3.01 Å and in none at 4.13 Å. The real crystal's pattern can be another.", "The remaining notes are on the crystal's structure and ground state.", "A non-collinear magnetic order, of which none was calculated, may be lower.", "Without a U, the gap in r²SCAN+rVV10 of a compound with moments on an open d shell can be several times too narrow.", "r²SCAN+rVV10 can choose the wrong magnetic order, or give one to a crystal that really has none."], "structure": {"cell": {"a": 7.469, "b": 4.126, "c": 9.74, "beta": 99.37}, "sites": [["La", "2e", 0.2326, 0.25, 0.4197], ["Mn", "2e", 0.983, 0.25, 0.8862], ["In", "2e", 0.5755, 0.25, 0.1546], ["S", "2e", 0.039, 0.25, 0.655], ["S", "2e", 0.1834, 0.25, 0.0997], ["S", "2e", 0.5202, 0.25, 0.6581]], "relaxed_in": "r²SCAN+rVV10", "starting_structure": "a calculated one from the Open Quantum Materials Database"}, "values": {"is_altermagnet": false, "largest_spin_moment_within_a_sphere_μB": 4.02}, "ground_state": {"method": "r²SCAN+rVV10", "program": "dft", "energy_above_hull_meV_per_atom": 66, "magnetic_order": "antiferromagnetic"}, "notes_on_the_results": {"notes": ["It isn't an altermagnet, since an inversion takes one spin's atoms to the other's, which makes the two spins' bands the same at every k-point. None of the orders that were searched is one."]}}